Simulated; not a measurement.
{"material": "ErSi on AlN(0001)", "family": "contacts to nitride semiconductors", "design": {"semiconductor": "AlN", "face": "(0001)", "contact": "ErSi"}, "name": "ErSi on AlN(0001)", "semiconductor": "AlN", "semiconductor_face": "(0001)", "contact": "ErSi", "contact_structure": "CrB type", "contact_space_group": "Cmcm", "spin": "none, so any magnetic order is left out", "terminating_element": null, "segregated_element": null, "method": "Periodic cells of alternating semiconductor and contact, each with two interfaces and its own orientation of the contact, which takes the strain. The learned potential PET-MAD chose each cell's endings and arrangement. Our DFT code then relaxed all but the semiconductor's middle in r²SCAN (PAW, 480 eV). A barrier joins r²SCAN's Fermi level to the bulk's HSE06 band edges through the electrostatic potential in that middle, with spin–orbit coupling in the valence edge. It is the named face's, and the interface energy is the mean of that face's and the opposite one's. The interface energy is against the bulk semiconductor and the strained contact, whose strain energy is the learned potential's, at the chemical potentials given, which are in the middle of any range that is left free, and against the pure element for any added atoms. That with no reservoir has each cell at the potentials that favour it least, of those that the two crystals allow. A relaxation has settled once its forces are under 0.12 eV/Å and the next step promises under 0.03 eV, or once they are under 0.35 eV/Å and two steps have gained under 0.03 eV.", "check_against_measurements": {"summary": "This method failed its comparison with measurements on such contacts. Against published electron barriers of 13 contacts on GaN and AlN, it was 1.16 eV off (root mean square), though studies of n-type and p-type layers differ by more than that among themselves. Within one study, the difference between two contacts was 1.00 eV off, which is worse than the 0.42 eV of predicting none. AlGaN₂, BN, most compounds and interface energies are unchecked. That comparison came before the search was made to favour stoichiometric faces, and a rerun of most of its cases was still worse than predicting none. The calculated gaps of GaN and AlN are 3.15 and 5.61 eV, against a measured 3.43 (Liu et al., MRS Proceedings) and 6.02 (Physical Review B 82, 075208, 2010). So these values are this method's, and aren't known to be a real contact's.", "properties": {}}, "known_limit": "Where our DFT code holds a lanthanide's 4f shell in the core, it uses pslibrary's PAW files with an added f projector. That projector was set by agreement with VASP, so a repeat in VASP isn't wholly independent.", "notes": ["on this polar face the barrier is rough, as the potential's slope in the semiconductor's middle is followed in a straight line to the face", "the 4f electrons of Er are held in the core, as for a trivalent atom", "every interface is clean and at 0 K; the search lets the outer 3 to 4 Å of each crystal mix, which for a reactive metal can take up most or all of the contact, as that may be only 11 Å thick", "the search is short and can miss the lowest arrangement, and the barriers have no image lowering or band bending", "the k-mesh is shifted to leave out the zone's centre, so states at a band's very edge aren't sampled; a negative barrier means that the Fermi level lies in the band, and its size is rough", "VASP supplied the band edges' small steps from the k-mesh to the true extrema, and the spin–orbit shift", "the learned potential was given Y in place of Er", "in choosing the cells, any more or less N than a stoichiometric face has was priced at whichever end of the semiconductor's range of chemical potentials favours it least", "the search could add or remove outer atoms, so the element that meets the contact needn't be the one that usually ends this face"], "electron_barrier_eV": 2.06, "hole_barrier_eV": 3.54, "hse06_band_gap_eV": 5.61, "interface_energy_J_per_m2": 1.92, "interface_energy_with_no_reservoir_J_per_m2": 2.08, "values_are": "means over the cells", "cells_without_a_result": 0, "barrier_standard_error_eV": 0.14, "barrier_standard_error_is": "from the 0.27 eV by which such a contact's cells usually scatter", "chemical_potentials_against_the_elements_eV": {"Al": -1.63, "N": -1.63, "Er": -0.9, "Si": -0.9}, "cells": [{"contact_face": "(001)", "contact_strains_percent": [3.5, -1.9], "area_angstrom2": 66.8, "formula": "Al72Er21N72Si20", "electron_barrier_eV": 2.3, "hole_barrier_eV": 3.31, "interface_energy_J_per_m2": 2.07, "rough_electron_barrier_at_the_opposite_face_eV": 2.57, "k_mesh": [4, 4, 1], "largest_force_eV_per_angstrom": 0.044, "relaxation_settled": true, "thickest_mixed_layer_angstrom": 0.0, "contact_atoms": 41, "contact_atoms_over_3.6_angstrom_from_the_semiconductors": 30, "structure_from_the_learned_potential": {"lattice_angstrom": [[1.553, 8.069, 0.0], [-7.765, 2.69, 0.0], [-1.528, -1.496, 36.894]], "species": ["Er", "Er", "Si", "Si", "Er", "Si", "Si", "Er", "Er", "Er", "N", "N", "N", "N", "N", "N", "N", "N", "Al", "Al", "Al", "Al", "Al", "Al", "Al", "Al", "N", "N", "N", "N", "N", "N", "N", "N", "Al", "Al", "Al", "Al", "Al", "Al", "Al", "Al", "N", "N", "N", "N", "N", "N", "N", "N", "Al", "Al", "Al", "Al", "Al", "Al", "Al", "Al", "N", "N", "N", "N", "N", "N", "N", "N", "Al", "Al", "Al", "Al", "Al", "Al", "Al", "Al", "N", "N", "N", "N", "N", "N", "N", "N", "Al", "Al", "Al", "Al", "Al", "Al", "Al", "Al", "N", "N", "N", "N", "N", "N", "N", "N", "Al", "Al", "Al", "Al", "Al", "Al", "Al", "Al", "N", "N", "N", "N", "N", "N", "N", "N", "Al", "Al", "Al", "Al", "Al", "Al", "Al", "Al", "N", "N", "N", "N", "N", "N", "N", "N", "Al", "Al", "Al", "Al", "Al", "Al", "Al", "Al", "N", "N", "N", "N", "N", "N", "N", "N", "Al", "Al", "Al", "Al", "Al", "Al", "Al", "Al", "Si", "Si", "Si", "Si", "Er", "Er", "Er", "Er", "Si", "Si", "Si", "Er", "Er", "Er", "Er", "Er", "Si", "Si", "Si", "Si", "Si", "Si", "Er", "Er", "Er", "Er", "Er", "Er", "Si", "Si", "Si"], "cartesian_positions_angstrom": [[-2.039, 1.194, -14.154], [-6.19, 8.385, -14.154], [-3.154, 7.63, -14.181], [-1.174, 4.196, -14.184], [-4.102, 4.796, -14.076], [-6.678, 3.31, -13.979], [1.257, 7.895, -12.161], [0.099, 2.894, -12.019], [-3.641, 9.388, -12.018], [-1.537, 6.278, -11.997], [-1.607, 8.024, -10.376], [-0.064, 5.353, -10.374], [-3.06, 5.403, -10.374], [1.545, 8.063, -10.3], [-1.46, 2.654, -10.275], [-4.642, 8.164, -10.276], [-4.672, 2.646, -10.272], [-6.254, 5.385, -10.27], [-4.642, 4.49, -9.805], [-6.199, 7.222, -9.735], [-3.054, 1.776, -9.735], [-0.028, 7.155, -9.665], [-3.168, 7.168, -9.651], [-1.584, 4.428, -9.65], [-4.678, 9.889, -9.524], [0.015, 1.76, -9.522], [-4.647, 4.489, -7.841], [-3.094, 1.782, -7.815], [-6.215, 7.187, -7.815], [0.001, 7.172, -7.793], [-3.116, 7.173, -7.773], [-1.556, 4.472, -7.772], [-4.677, 9.88, -7.698], [0.007, 1.767, -7.696], [-4.635, 2.71, -7.192], [-6.181, 5.389, -7.191], [-3.114, 5.374, -7.185], [-0.001, 5.367, -7.18], [-1.564, 8.073, -7.18], [-4.67, 8.061, -7.158], [-1.565, 2.683, -7.157], [1.534, 8.057, -7.097], [-4.651, 2.694, -5.291], [-6.203, 5.383, -5.291], [-0.009, -0.006, -5.24], [-1.556, 2.688, -5.273], [-3.108, 5.378, -5.288], [-4.661, 8.066, -5.274], [-0.001, 5.378, -5.287], [-1.554, 8.068, -5.287], [-4.651, 9.862, -4.675], [0.004, 1.799, -4.675], [-0.01, 7.166, -4.665], [-3.108, 1.792, -4.675], [-4.657, 4.483, -4.677], [-6.213, 7.171, -4.675], [-1.556, 4.483, -4.679], [-3.107, 7.169, -4.679], [-4.659, 9.863, -2.781], [0.0, 1.793, -2.781], [0.0, 7.173, -2.781], [-3.106, 1.793, -2.781], [-4.659, 4.483, -2.781], [-6.212, 7.173, -2.781], [-1.553, 4.483, -2.781], [-3.106, 7.173, -2.781], [-4.659, 2.69, -2.193], [-6.212, 5.38, -2.193], [0.0, 0.0, -2.193], [-1.553, 2.69, -2.193], [-3.106, 5.38, -2.193], [-4.659, 8.069, -2.193], [0.0, 5.38, -2.193], [-1.553, 8.069, -2.193], [-4.659, 2.69, -0.294], [-6.212, 5.38, -0.294], [0.0, 0.0, -0.294], [-1.553, 2.69, -0.294], [-3.106, 5.38, -0.294], [-4.659, 8.069, -0.294], [0.0, 5.38, -0.294], [-1.553, 8.069, -0.294], [-4.659, 9.863, 0.294], [0.0, 1.793, 0.294], [0.0, 7.173, 0.294], [-3.106, 1.793, 0.294], [-4.659, 4.483, 0.294], [-6.212, 7.173, 0.294], [-1.553, 4.483, 0.294], [-3.106, 7.173, 0.294], [-4.659, 9.863, 2.193], [0.0, 1.793, 2.193], [0.0, 7.173, 2.193], [-3.106, 1.793, 2.193], [-4.659, 4.483, 2.193], [-6.212, 7.173, 2.193], [-1.553, 4.483, 2.193], [-3.106, 7.173, 2.193], [-4.659, 2.69, 2.781], [-6.212, 5.38, 2.781], [0.0, 0.0, 2.781], [-1.553, 2.69, 2.781], [-3.106, 5.38, 2.781], [-4.659, 8.069, 2.781], [0.0, 5.38, 2.781], [-1.553, 8.069, 2.781], [-4.661, 2.689, 4.701], [-6.207, 5.382, 4.696], [0.0, -0.002, 4.688], [-1.555, 2.691, 4.689], [-3.102, 5.388, 4.693], [-4.65, 8.069, 4.694], [-0.001, 5.379, 4.702], [-1.566, 8.062, 4.686], [-4.664, 9.856, 5.263], [0.0, 1.793, 5.245], [-0.01, 7.183, 5.251], [-3.103, 1.78, 5.25], [-4.647, 4.488, 5.254], [-6.201, 7.181, 5.254], [-1.562, 4.484, 5.262], [-3.108, 7.171, 5.291], [0.006, 1.797, 7.153], [-3.095, 1.764, 7.154], [-0.018, 7.198, 7.156], [-4.633, 4.488, 7.172], [-6.194, 7.192, 7.172], [-1.568, 4.482, 7.19], [-4.669, 9.851, 7.192], [-3.117, 7.167, 7.255], [-0.0, 5.405, 7.674], [-4.639, 2.677, 7.675], [-6.201, 5.386, 7.676], [-1.557, 2.673, 7.713], [-0.017, 0.008, 7.72], [-1.556, 8.068, 7.795], [-4.666, 8.077, 7.801], [-3.103, 5.371, 7.801], [0.002, 5.44, 9.546], [-4.608, 2.661, 9.546], [-6.184, 5.394, 9.56], [-1.552, 2.662, 9.63], [-0.025, 0.024, 9.644], [-1.572, 8.058, 9.762], [-3.096, 5.336, 9.853], [-4.692, 8.098, 9.854], [-4.732, 4.411, 10.197], [-6.31, 7.144, 10.197], [-1.437, 4.45, 10.201], [-4.631, 9.979, 10.207], [0.052, 1.836, 10.195], [-3.108, 1.804, 10.269], [0.007, 7.164, 10.272], [-3.113, 7.168, 10.445], [0.02, 4.033, 12.304], [-5.764, 3.343, 12.316], [-3.879, 1.835, 12.933], [-0.32, 6.435, 12.935], [-5.066, 8.358, 12.955], [-3.04, 4.845, 12.962], [-0.891, 1.243, 13.142], [-2.045, 7.753, 14.935], [1.04, 7.108, 14.995], [-2.615, 2.68, 14.997], [-4.663, 6.255, 14.999], [0.046, 4.207, 15.109], [-5.629, 3.278, 15.115], [-0.899, 1.24, 16.925], [-5.03, 8.411, 16.958], [-2.973, 4.85, 16.943], [-5.991, 5.487, 16.975], [-3.932, 1.852, 16.959], [-0.337, 6.384, 16.965], [-4.644, 6.258, 18.904], [-2.569, 2.669, 18.871], [1.067, 7.166, 18.905], [-1.968, 7.792, 18.922], [0.088, 4.224, 18.905], [-5.617, 3.299, 18.883], [-0.896, 1.264, 20.881], [-5.028, 8.416, 20.888], [-2.949, 4.84, 20.79], [-6.028, 5.432, 20.827], [-3.984, 1.887, 20.826], [-0.295, 6.382, 20.9]]}, "structure_relaxed_in_r2scan": {"lattice_angstrom": [[1.553, 8.069, 0.0], [-7.765, 2.69, 0.0], [-1.556, -1.493, 36.644]], "species": ["Er", "Er", "Si", "Si", "Er", "Si", "Si", "Er", "Er", "Er", "N", "N", "N", "N", "N", "N", "N", "N", "Al", "Al", "Al", "Al", "Al", "Al", "Al", "Al", "N", "N", "N", "N", "N", "N", "N", "N", "Al", "Al", "Al", "Al", "Al", "Al", "Al", "Al", "N", "N", "N", "N", "N", "N", "N", "N", "Al", "Al", "Al", "Al", "Al", "Al", "Al", "Al", "N", "N", "N", "N", "N", "N", "N", "N", "Al", "Al", "Al", "Al", "Al", "Al", "Al", "Al", "N", "N", "N", "N", "N", "N", "N", "N", "Al", "Al", "Al", "Al", "Al", "Al", "Al", "Al", "N", "N", "N", "N", "N", "N", "N", "N", "Al", "Al", "Al", "Al", "Al", "Al", "Al", "Al", "N", "N", "N", "N", "N", "N", "N", "N", "Al", "Al", "Al", "Al", "Al", "Al", "Al", "Al", "N", "N", "N", "N", "N", "N", "N", "N", "Al", "Al", "Al", "Al", "Al", "Al", "Al", "Al", "N", "N", "N", "N", "N", "N", "N", "N", "Al", "Al", "Al", "Al", "Al", "Al", "Al", "Al", "Si", "Si", "Si", "Si", "Er", "Er", "Er", "Er", "Si", "Si", "Si", "Er", "Er", "Er", "Er", "Er", "Si", "Si", "Si", "Si", "Si", "Si", "Er", "Er", "Er", "Er", "Er", "Er", "Si", "Si", "Si"], "cartesian_positions_angstrom": [[-2.027, 1.208, -14.102], [-6.174, 8.38, -14.096], [-3.162, 7.646, -14.064], [-1.155, 4.191, -14.075], [-4.083, 4.814, -14.06], [-6.619, 3.348, -13.879], [1.227, 7.88, -12.114], [0.107, 2.849, -12.008], [-3.682, 9.416, -12.008], [-1.516, 6.3, -11.972], [-1.602, 8.018, -10.33], [-0.068, 5.364, -10.333], [-3.052, 5.411, -10.347], [1.548, 8.067, -10.261], [-1.46, 2.648, -10.249], [-4.648, 8.171, -10.248], [-4.67, 2.648, -10.25], [-6.254, 5.391, -10.248], [-4.637, 4.495, -9.823], [-6.204, 7.227, -9.745], [-3.055, 1.774, -9.744], [-0.029, 7.157, -9.646], [-3.17, 7.175, -9.655], [-1.582, 4.426, -9.657], [-4.676, 9.891, -9.518], [0.015, 1.764, -9.516], [-4.648, 4.489, -7.828], [-3.095, 1.782, -7.795], [-6.216, 7.188, -7.795], [-0.0, 7.173, -7.762], [-3.118, 7.174, -7.754], [-1.558, 4.473, -7.755], [-4.673, 9.881, -7.678], [0.009, 1.771, -7.676], [-4.633, 2.713, -7.198], [-6.179, 5.391, -7.198], [-3.115, 5.374, -7.193], [-0.003, 5.366, -7.182], [-1.566, 8.074, -7.182], [-4.67, 8.062, -7.165], [-1.566, 2.684, -7.164], [1.536, 8.059, -7.1], [-4.651, 2.695, -5.282], [-6.203, 5.384, -5.282], [-0.009, -0.005, -5.23], [-1.556, 2.688, -5.265], [-3.107, 5.379, -5.28], [-4.662, 8.068, -5.265], [-0.001, 5.378, -5.276], [-1.555, 8.069, -5.276], [-4.65, 9.863, -4.683], [0.005, 1.801, -4.683], [-0.01, 7.167, -4.672], [-3.107, 1.793, -4.682], [-4.656, 4.485, -4.685], [-6.213, 7.172, -4.682], [-1.557, 4.483, -4.686], [-3.108, 7.169, -4.686], [-4.659, 9.863, -2.781], [0.0, 1.793, -2.781], [0.0, 7.173, -2.781], [-3.106, 1.793, -2.781], [-4.659, 4.483, -2.781], [-6.212, 7.173, -2.781], [-1.553, 4.483, -2.781], [-3.106, 7.173, -2.781], [-4.659, 2.69, -2.193], [-6.212, 5.38, -2.193], [0.0, 0.0, -2.193], [-1.553, 2.69, -2.193], [-3.106, 5.38, -2.193], [-4.659, 8.069, -2.193], [0.0, 5.38, -2.193], [-1.553, 8.069, -2.193], [-4.659, 2.69, -0.294], [-6.212, 5.38, -0.294], [0.0, 0.0, -0.294], [-1.553, 2.69, -0.294], [-3.106, 5.38, -0.294], [-4.659, 8.069, -0.294], [0.0, 5.38, -0.294], [-1.553, 8.069, -0.294], [-4.659, 9.863, 0.294], [0.0, 1.793, 0.294], [0.0, 7.173, 0.294], [-3.106, 1.793, 0.294], [-4.659, 4.483, 0.294], [-6.212, 7.173, 0.294], [-1.553, 4.483, 0.294], [-3.106, 7.173, 0.294], [-4.659, 9.863, 2.193], [0.0, 1.793, 2.193], [0.0, 7.173, 2.193], [-3.106, 1.793, 2.193], [-4.659, 4.483, 2.193], [-6.212, 7.173, 2.193], [-1.553, 4.483, 2.193], [-3.106, 7.173, 2.193], [-4.659, 2.69, 2.781], [-6.212, 5.38, 2.781], [0.0, 0.0, 2.781], [-1.553, 2.69, 2.781], [-3.106, 5.38, 2.781], [-4.659, 8.069, 2.781], [0.0, 5.38, 2.781], [-1.553, 8.069, 2.781], [-4.658, 2.688, 4.689], [-6.206, 5.382, 4.682], [-0.0, -0.004, 4.679], [-1.555, 2.689, 4.678], [-3.101, 5.386, 4.684], [-4.649, 8.068, 4.684], [-0.001, 5.379, 4.689], [-1.565, 8.061, 4.678], [-4.662, 9.856, 5.273], [0.001, 1.792, 5.255], [-0.01, 7.181, 5.264], [-3.102, 1.778, 5.264], [-4.646, 4.487, 5.265], [-6.201, 7.179, 5.265], [-1.559, 4.481, 5.274], [-3.108, 7.17, 5.303], [0.006, 1.794, 7.145], [-3.095, 1.762, 7.157], [-0.021, 7.193, 7.156], [-4.636, 4.487, 7.163], [-6.195, 7.187, 7.163], [-1.561, 4.477, 7.182], [-4.665, 9.854, 7.181], [-3.116, 7.163, 7.241], [0.005, 5.399, 7.705], [-4.637, 2.68, 7.705], [-6.203, 5.382, 7.71], [-1.552, 2.668, 7.746], [-0.016, 0.006, 7.743], [-1.562, 8.062, 7.825], [-4.666, 8.076, 7.826], [-3.1, 5.365, 7.827], [0.013, 5.433, 9.562], [-4.603, 2.67, 9.562], [-6.188, 5.39, 9.575], [-1.548, 2.654, 9.644], [-0.027, 0.014, 9.638], [-1.58, 8.052, 9.777], [-3.086, 5.331, 9.816], [-4.689, 8.105, 9.813], [-4.727, 4.43, 10.249], [-6.289, 7.137, 10.249], [-1.436, 4.444, 10.222], [-4.634, 9.977, 10.219], [0.06, 1.818, 10.272], [-3.107, 1.804, 10.29], [0.01, 7.163, 10.29], [-3.14, 7.151, 10.484], [-0.008, 4.029, 12.326], [-5.848, 3.354, 12.315], [-3.886, 1.882, 12.962], [-0.318, 6.45, 12.952], [-5.094, 8.373, 13.03], [-3.051, 4.853, 13.027], [-0.89, 1.287, 13.166], [-2.05, 7.779, 14.892], [1.028, 7.112, 14.95], [-2.636, 2.711, 14.954], [-4.692, 6.255, 14.951], [0.047, 4.226, 15.11], [-5.636, 3.311, 15.096], [-0.923, 1.248, 16.838], [-5.027, 8.417, 16.873], [-2.998, 4.882, 16.86], [-5.987, 5.507, 16.915], [-3.934, 1.867, 16.901], [-0.326, 6.421, 16.913], [-4.596, 6.316, 18.813], [-2.528, 2.722, 18.762], [1.117, 7.211, 18.807], [-1.937, 7.828, 18.854], [0.11, 4.26, 18.816], [-5.598, 3.334, 18.79], [-0.913, 1.277, 20.763], [-5.051, 8.422, 20.769], [-2.979, 4.848, 20.69], [-6.043, 5.448, 20.675], [-3.999, 1.893, 20.678], [-0.351, 6.364, 20.776]]}}, {"contact_face": "(111)", "contact_strains_percent": [0.4, -4.7], "area_angstrom2": 58.5, "formula": "Al63Er20N63Si18", "electron_barrier_eV": 1.83, "hole_barrier_eV": 3.78, "interface_energy_J_per_m2": 1.86, "rough_electron_barrier_at_the_opposite_face_eV": 2.7, "k_mesh": [6, 4, 1], "largest_force_eV_per_angstrom": 0.075, "relaxation_settled": true, "thickest_mixed_layer_angstrom": 0.0, "contact_atoms": 38, "contact_atoms_over_3.6_angstrom_from_the_semiconductors": 24, "structure_from_the_learned_potential": {"lattice_angstrom": [[0.0, 5.38, 0.0], [-10.871, -2.69, 0.0], [0.882, -0.134, 36.644]], "species": ["Er", "Er", "Si", "Si", "Si", "Si", "Er", "Er", "Er", "Er", "N", "N", "N", "N", "N", "N", "N", "Al", "Al", "Al", "Al", "Al", "Al", "Al", "N", "N", "N", "N", "N", "N", "N", "Al", "Al", "Al", "Al", "Al", "Al", "Al", "N", "N", "N", "N", "N", "N", "N", "Al", "Al", "Al", "Al", "Al", "Al", "Al", "N", "N", "N", "N", "N", "N", "N", "Al", "Al", "Al", "Al", "Al", "Al", "Al", "N", "N", "N", "N", "N", "N", "N", "Al", "Al", "Al", "Al", "Al", "Al", "Al", "N", "N", "N", "N", "N", "N", "N", "Al", "Al", "Al", "Al", "Al", "Al", "Al", "N", "N", "N", "N", "N", "N", "N", "Al", "Al", "Al", "Al", "Al", "Al", "Al", "N", "N", "N", "N", "N", "N", "N", "Al", "Al", "Al", "Al", "Al", "Al", "Al", "N", "N", "N", "N", "N", "N", "N", "Al", "Al", "Al", "Al", "Al", "Al", "Al", "Si", "Si", "Si", "Er", "Er", "Er", "Er", "Si", "Si", "Si", "Er", "Er", "Er", "Er", "Si", "Si", "Si", "Si", "Er", "Er", "Er", "Er", "Si", "Si", "Si", "Si", "Er", "Er"], "cartesian_positions_angstrom": [[-8.144, -0.794, -14.98], [-2.726, 3.259, -14.97], [-0.203, 1.988, -14.744], [-5.623, 3.242, -14.747], [-4.554, 1.837, -13.181], [-9.97, -1.96, -13.111], [-7.433, 1.934, -12.54], [-1.895, 0.867, -12.262], [-4.975, -0.914, -12.064], [-10.697, 0.759, -12.005], [-1.511, 2.579, -10.466], [-3.144, 0.01, -10.377], [-7.728, 2.671, -10.367], [-6.152, 0.041, -10.3], [-0.068, 5.234, -10.306], [-9.345, 0.025, -10.307], [-4.654, 2.861, -10.14], [-7.75, -0.88, -9.792], [-3.156, 1.844, -9.703], [-1.624, 4.397, -9.68], [-10.845, -1.03, -9.686], [-6.159, 1.845, -9.658], [-9.282, 1.801, -9.649], [-4.641, -0.813, -9.437], [-7.758, -0.893, -7.842], [-3.094, 1.785, -7.8], [-1.584, 4.447, -7.798], [-0.005, 1.764, -7.807], [-9.31, 1.799, -7.778], [-6.212, 1.803, -7.761], [-4.654, -0.854, -7.626], [-9.311, -0.013, -7.21], [-7.76, 2.711, -7.181], [-0.009, 5.353, -7.187], [-1.548, 2.666, -7.171], [-4.655, 2.684, -7.157], [-6.251, 0.022, -7.14], [-3.081, 0.017, -7.117], [-9.322, -0.006, -5.305], [-6.229, 0.005, -5.258], [-7.768, 2.697, -5.285], [-3.09, 0.006, -5.249], [-4.653, 2.683, -5.269], [-0.004, -0.009, -5.294], [-1.549, 2.685, -5.284], [0.003, 1.786, -4.683], [-7.775, -0.896, -4.671], [-9.317, 1.788, -4.688], [-4.662, -0.894, -4.68], [-6.216, 1.799, -4.672], [-1.546, 4.476, -4.667], [-3.102, 1.797, -4.662], [0.0, 1.793, -2.781], [-7.765, -0.897, -2.781], [-9.318, 1.793, -2.781], [-4.659, -0.897, -2.781], [-6.212, 1.793, -2.781], [-1.553, 4.483, -2.781], [-3.106, 1.793, -2.781], [-9.318, 0.0, -2.193], [-6.212, 0.0, -2.193], [-7.765, 2.69, -2.193], [-3.106, 0.0, -2.193], [-4.659, 2.69, -2.193], [0.0, 0.0, -2.193], [-1.553, 2.69, -2.193], [-9.318, 0.0, -0.294], [-6.212, 0.0, -0.294], [-7.765, 2.69, -0.294], [-3.106, 0.0, -0.294], [-4.659, 2.69, -0.294], [0.0, 0.0, -0.294], [-1.553, 2.69, -0.294], [0.0, 1.793, 0.294], [-7.765, -0.897, 0.294], [-9.318, 1.793, 0.294], [-4.659, -0.897, 0.294], [-6.212, 1.793, 0.294], [-1.553, 4.483, 0.294], [-3.106, 1.793, 0.294], [0.0, 1.793, 2.193], [-7.765, -0.897, 2.193], [-9.318, 1.793, 2.193], [-4.659, -0.897, 2.193], [-6.212, 1.793, 2.193], [-1.553, 4.483, 2.193], [-3.106, 1.793, 2.193], [-9.318, 0.0, 2.781], [-6.212, 0.0, 2.781], [-7.765, 2.69, 2.781], [-3.106, 0.0, 2.781], [-4.659, 2.69, 2.781], [0.0, 0.0, 2.781], [-1.553, 2.69, 2.781], [-9.316, -0.005, 4.706], [-6.205, 0.001, 4.695], [-7.754, 2.686, 4.689], [-3.108, 0.003, 4.71], [-4.662, 2.692, 4.704], [-0.007, -0.002, 4.686], [-1.56, 2.696, 4.684], [-0.02, 1.791, 5.24], [-7.749, -0.903, 5.25], [-9.316, 1.805, 5.235], [-4.661, -0.897, 5.274], [-6.208, 1.787, 5.27], [-1.555, 4.479, 5.264], [-3.104, 1.803, 5.266], [-9.313, 1.816, 7.141], [-0.034, 1.791, 7.148], [-3.095, 1.818, 7.189], [-7.742, -0.91, 7.172], [-1.55, 4.48, 7.196], [-4.664, -0.899, 7.212], [-6.209, 1.775, 7.21], [-9.33, 0.0, 7.606], [-3.104, 0.024, 7.718], [-10.864, -2.681, 7.714], [-7.764, 2.68, 7.734], [-4.655, 2.678, 7.763], [-1.548, 2.7, 7.776], [-6.213, -0.012, 7.772], [-9.353, -0.01, 9.451], [-3.104, 0.067, 9.614], [-10.85, 2.696, 9.653], [-4.661, 2.664, 9.69], [-7.783, 2.667, 9.699], [-1.518, 2.739, 9.804], [-6.238, -0.033, 9.8], [-7.899, -0.886, 10.156], [-9.339, 1.702, 10.186], [-1.575, 4.592, 10.201], [-4.593, -0.902, 10.231], [-10.784, -0.9, 10.243], [-6.228, 1.797, 10.308], [-3.086, 1.81, 10.361], [-9.086, 0.236, 12.342], [-3.706, 4.23, 12.581], [-1.885, 0.332, 12.95], [-1.117, 2.955, 12.773], [-6.488, -0.988, 12.844], [-9.833, -2.419, 13.27], [-4.368, 1.62, 13.411], [-7.209, 1.703, 13.426], [-6.281, 0.305, 15.345], [-0.818, 4.26, 15.338], [-9.169, 0.294, 15.42], [-3.721, 4.334, 15.471], [-1.656, 1.606, 16.036], [-7.093, 3.013, 16.103], [-9.985, -2.354, 16.258], [-4.541, 1.7, 16.313], [-9.069, 1.664, 18.076], [-3.637, 0.306, 18.072], [-6.532, 0.36, 18.27], [-1.092, 4.39, 18.256], [-9.905, -0.978, 18.887], [-4.474, 3.044, 18.897], [-7.365, 3.095, 19.083], [-1.926, 1.75, 19.062], [-6.452, 1.714, 20.88], [-1.007, 0.415, 20.87], [-3.917, 0.364, 20.987], [-9.343, 1.783, 21.062]]}, "structure_relaxed_in_r2scan": {"lattice_angstrom": [[0.0, 5.38, 0.0], [-10.871, -2.69, 0.0], [0.813, -0.137, 36.351]], "species": ["Er", "Er", "Si", "Si", "Si", "Si", "Er", "Er", "Er", "Er", "N", "N", "N", "N", "N", "N", "N", "Al", "Al", "Al", "Al", "Al", "Al", "Al", "N", "N", "N", "N", "N", "N", "N", "Al", "Al", "Al", "Al", "Al", "Al", "Al", "N", "N", "N", "N", "N", "N", "N", "Al", "Al", "Al", "Al", "Al", "Al", "Al", "N", "N", "N", "N", "N", "N", "N", "Al", "Al", "Al", "Al", "Al", "Al", "Al", "N", "N", "N", "N", "N", "N", "N", "Al", "Al", "Al", "Al", "Al", "Al", "Al", "N", "N", "N", "N", "N", "N", "N", "Al", "Al", "Al", "Al", "Al", "Al", "Al", "N", "N", "N", "N", "N", "N", "N", "Al", "Al", "Al", "Al", "Al", "Al", "Al", "N", "N", "N", "N", "N", "N", "N", "Al", "Al", "Al", "Al", "Al", "Al", "Al", "N", "N", "N", "N", "N", "N", "N", "Al", "Al", "Al", "Al", "Al", "Al", "Al", "Si", "Si", "Si", "Er", "Er", "Er", "Er", "Si", "Si", "Si", "Er", "Er", "Er", "Er", "Si", "Si", "Si", "Si", "Er", "Er", "Er", "Er", "Si", "Si", "Si", "Si", "Er", "Er"], "cartesian_positions_angstrom": [[-8.15, -0.766, -14.906], [-2.737, 3.27, -14.883], [-0.192, 2.03, -14.651], [-5.608, 3.281, -14.642], [-4.564, 1.854, -13.064], [-9.958, -1.907, -12.996], [-7.436, 1.94, -12.504], [-1.878, 0.916, -12.238], [-4.915, -0.909, -12.05], [-10.681, 0.769, -11.986], [-1.507, 2.593, -10.429], [-3.141, 0.011, -10.351], [-7.736, 2.67, -10.33], [-6.152, 0.033, -10.283], [-0.068, 5.245, -10.253], [-9.345, 0.035, -10.261], [-4.648, 2.853, -10.094], [-7.75, -0.879, -9.797], [-3.147, 1.841, -9.702], [-1.622, 4.404, -9.68], [-10.846, -1.014, -9.688], [-6.161, 1.839, -9.667], [-9.284, 1.806, -9.636], [-4.645, -0.814, -9.438], [-7.758, -0.894, -7.816], [-3.091, 1.783, -7.776], [-1.585, 4.448, -7.772], [-0.006, 1.769, -7.785], [-9.31, 1.802, -7.749], [-6.214, 1.802, -7.745], [-4.656, -0.849, -7.614], [-9.311, -0.012, -7.217], [-7.759, 2.712, -7.184], [-0.012, 5.356, -7.195], [-1.549, 2.668, -7.172], [-4.654, 2.686, -7.177], [-6.252, 0.024, -7.147], [-3.082, 0.017, -7.122], [-9.322, -0.005, -5.293], [-6.229, 0.006, -5.25], [-7.766, 2.698, -5.273], [-3.092, 0.007, -5.24], [-4.653, 2.685, -5.266], [-0.005, -0.007, -5.284], [-1.549, 2.685, -5.271], [0.004, 1.787, -4.691], [-7.775, -0.895, -4.68], [-9.317, 1.789, -4.698], [-4.663, -0.894, -4.692], [-6.215, 1.8, -4.682], [-1.546, 4.478, -4.676], [-3.103, 1.798, -4.672], [0.0, 1.793, -2.781], [-7.765, -0.897, -2.781], [-9.318, 1.793, -2.781], [-4.659, -0.897, -2.781], [-6.212, 1.793, -2.781], [-1.553, 4.483, -2.781], [-3.106, 1.793, -2.781], [-9.318, 0.0, -2.193], [-6.212, 0.0, -2.193], [-7.765, 2.69, -2.193], [-3.106, 0.0, -2.193], [-4.659, 2.69, -2.193], [0.0, 0.0, -2.193], [-1.553, 2.69, -2.193], [-9.318, 0.0, -0.294], [-6.212, 0.0, -0.294], [-7.765, 2.69, -0.294], [-3.106, 0.0, -0.294], [-4.659, 2.69, -0.294], [0.0, 0.0, -0.294], [-1.553, 2.69, -0.294], [0.0, 1.793, 0.294], [-7.765, -0.897, 0.294], [-9.318, 1.793, 0.294], [-4.659, -0.897, 0.294], [-6.212, 1.793, 0.294], [-1.553, 4.483, 0.294], [-3.106, 1.793, 0.294], [0.0, 1.793, 2.193], [-7.765, -0.897, 2.193], [-9.318, 1.793, 2.193], [-4.659, -0.897, 2.193], [-6.212, 1.793, 2.193], [-1.553, 4.483, 2.193], [-3.106, 1.793, 2.193], [-9.318, 0.0, 2.781], [-6.212, 0.0, 2.781], [-7.765, 2.69, 2.781], [-3.106, 0.0, 2.781], [-4.659, 2.69, 2.781], [0.0, 0.0, 2.781], [-1.553, 2.69, 2.781], [-9.311, -0.007, 4.696], [-6.202, -0.001, 4.682], [-7.75, 2.685, 4.679], [-3.1, 0.003, 4.696], [-4.655, 2.692, 4.693], [0.0, -0.004, 4.678], [-1.551, 2.693, 4.673], [-0.013, 1.789, 5.257], [-7.743, -0.906, 5.264], [-9.309, 1.802, 5.25], [-4.655, -0.895, 5.283], [-6.202, 1.785, 5.278], [-1.548, 4.476, 5.275], [-3.095, 1.802, 5.275], [-9.301, 1.807, 7.142], [-0.025, 1.785, 7.154], [-3.08, 1.816, 7.178], [-7.734, -0.914, 7.17], [-1.54, 4.472, 7.186], [-4.652, -0.89, 7.198], [-6.197, 1.774, 7.191], [-9.32, -0.007, 7.644], [-3.086, 0.025, 7.744], [-10.855, -2.694, 7.742], [-7.745, 2.671, 7.769], [-4.644, 2.683, 7.772], [-1.54, 2.695, 7.822], [-6.202, -0.008, 7.804], [-9.341, -0.022, 9.479], [-3.077, 0.071, 9.618], [-10.842, 2.67, 9.653], [-4.646, 2.693, 9.656], [-7.756, 2.656, 9.701], [-1.514, 2.725, 9.818], [-6.224, -0.025, 9.783], [-7.875, -0.896, 10.178], [-9.312, 1.695, 10.225], [-1.571, 4.582, 10.26], [-4.574, -0.886, 10.248], [-10.776, -0.935, 10.274], [-6.173, 1.808, 10.381], [-3.12, 1.821, 10.407], [-9.066, 0.242, 12.407], [-3.71, 4.153, 12.556], [-1.89, 0.266, 13.182], [-1.158, 2.889, 12.708], [-6.488, -0.996, 12.844], [-9.898, -2.414, 13.217], [-4.431, 1.583, 13.367], [-7.294, 1.724, 13.38], [-6.4, 0.287, 15.279], [-0.96, 4.281, 15.191], [-9.275, 0.317, 15.361], [-3.842, 4.346, 15.386], [-1.764, 1.626, 15.966], [-7.211, 3.01, 16.022], [-10.089, -2.319, 16.151], [-4.629, 1.739, 16.218], [-9.179, 1.661, 17.972], [-3.731, 0.313, 17.966], [-6.62, 0.401, 18.166], [-1.184, 4.422, 18.138], [-10.0, -0.972, 18.751], [-4.559, 3.057, 18.766], [-7.448, 3.14, 18.933], [-2.0, 1.786, 18.926], [-6.531, 1.719, 20.745], [-1.088, 0.399, 20.743], [-3.989, 0.375, 20.839], [-9.404, 1.82, 20.926]]}}, {"contact_face": "(111)", "contact_strains_percent": [1.2, -5.5], "area_angstrom2": 58.5, "formula": "Al63Er20N63Si19", "electron_barrier_eV": 2.03, "hole_barrier_eV": 3.57, "interface_energy_J_per_m2": 1.81, "rough_electron_barrier_at_the_opposite_face_eV": 2.58, "k_mesh": [6, 4, 1], "largest_force_eV_per_angstrom": 0.038, "relaxation_settled": true, "thickest_mixed_layer_angstrom": 0.0, "contact_atoms": 39, "contact_atoms_over_3.6_angstrom_from_the_semiconductors": 24, "structure_from_the_learned_potential": {"lattice_angstrom": [[0.0, 5.38, 0.0], [-10.871, -2.69, 0.0], [3.435, 0.472, 36.633]], "species": ["Er", "Er", "Si", "Si", "Si", "Si", "Er", "Er", "Er", "Si", "Er", "N", "N", "N", "N", "N", "N", "N", "Al", "Al", "Al", "Al", "Al", "Al", "Al", "N", "N", "N", "N", "N", "N", "N", "Al", "Al", "Al", "Al", "Al", "Al", "Al", "N", "N", "N", "N", "N", "N", "N", "Al", "Al", "Al", "Al", "Al", "Al", "Al", "N", "N", "N", "N", "N", "N", "N", "Al", "Al", "Al", "Al", "Al", "Al", "Al", "N", "N", "N", "N", "N", "N", "N", "Al", "Al", "Al", "Al", "Al", "Al", "Al", "N", "N", "N", "N", "N", "N", "N", "Al", "Al", "Al", "Al", "Al", "Al", "Al", "N", "N", "N", "N", "N", "N", "N", "Al", "Al", "Al", "Al", "Al", "Al", "Al", "N", "N", "N", "N", "N", "N", "N", "Al", "Al", "Al", "Al", "Al", "Al", "Al", "N", "N", "N", "N", "N", "N", "N", "Al", "Al", "Al", "Al", "Al", "Al", "Al", "Si", "Si", "Er", "Er", "Si", "Si", "Er", "Er", "Si", "Si", "Er", "Er", "Er", "Er", "Si", "Si", "Si", "Si", "Er", "Er", "Er", "Er", "Si", "Si", "Si", "Si", "Er", "Er"], "cartesian_positions_angstrom": [[-10.171, 1.025, -15.068], [-4.724, 2.303, -15.023], [-5.477, -0.373, -14.861], [-0.018, 1.047, -14.842], [-1.106, -0.241, -13.246], [-6.536, 3.72, -13.144], [-1.732, 2.488, -12.661], [-3.954, -0.148, -12.352], [-7.276, 0.94, -12.305], [-4.782, 2.55, -12.052], [-9.5, -1.849, -11.998], [-9.277, -0.091, -10.426], [-7.814, 2.605, -10.393], [-1.554, 2.694, -10.348], [-6.212, 0.042, -10.29], [-4.689, 2.736, -10.238], [-3.148, 0.024, -10.238], [-10.788, -2.663, -10.225], [-1.529, 4.515, -9.761], [-7.719, -0.956, -9.699], [-3.078, 1.81, -9.653], [-9.328, 1.69, -9.656], [-0.028, 1.808, -9.64], [-6.246, 1.798, -9.621], [-4.694, -0.838, -9.579], [-1.552, 4.489, -7.822], [-7.764, -0.921, -7.808], [-3.11, 1.814, -7.776], [-9.302, 1.753, -7.778], [-6.215, 1.801, -7.759], [-10.87, -0.879, -7.771], [-4.672, -0.894, -7.732], [-0.0, 5.37, -7.206], [-3.09, 0.007, -7.183], [-1.554, 2.715, -7.174], [-7.775, 2.679, -7.158], [-9.311, -0.021, -7.157], [-6.228, -0.002, -7.154], [-4.658, 2.691, -7.139], [-9.314, -0.008, -5.275], [-6.22, -0.001, -5.273], [-7.769, 2.688, -5.276], [-3.101, 0.003, -5.287], [-4.66, 2.688, -5.264], [0.001, -0.002, -5.3], [-1.552, 2.694, -5.283], [-0.003, 1.788, -4.681], [-7.767, -0.901, -4.666], [-9.324, 1.79, -4.678], [-4.655, -0.893, -4.676], [-6.215, 1.792, -4.669], [-1.55, 4.486, -4.679], [-3.102, 1.793, -4.674], [0.0, 1.793, -2.781], [-7.765, -0.897, -2.781], [-9.318, 1.793, -2.781], [-4.659, -0.897, -2.781], [-6.212, 1.793, -2.781], [-1.553, 4.483, -2.781], [-3.106, 1.793, -2.781], [-9.318, 0.0, -2.193], [-6.212, 0.0, -2.193], [-7.765, 2.69, -2.193], [-3.106, 0.0, -2.193], [-4.659, 2.69, -2.193], [0.0, 0.0, -2.193], [-1.553, 2.69, -2.193], [-9.318, 0.0, -0.294], [-6.212, 0.0, -0.294], [-7.765, 2.69, -0.294], [-3.106, 0.0, -0.294], [-4.659, 2.69, -0.294], [0.0, 0.0, -0.294], [-1.553, 2.69, -0.294], [0.0, 1.793, 0.294], [-7.765, -0.897, 0.294], [-9.318, 1.793, 0.294], [-4.659, -0.897, 0.294], [-6.212, 1.793, 0.294], [-1.553, 4.483, 0.294], [-3.106, 1.793, 0.294], [0.0, 1.793, 2.193], [-7.765, -0.897, 2.193], [-9.318, 1.793, 2.193], [-4.659, -0.897, 2.193], [-6.212, 1.793, 2.193], [-1.553, 4.483, 2.193], [-3.106, 1.793, 2.193], [-9.318, 0.0, 2.781], [-6.212, 0.0, 2.781], [-7.765, 2.69, 2.781], [-3.106, 0.0, 2.781], [-4.659, 2.69, 2.781], [0.0, 0.0, 2.781], [-1.553, 2.69, 2.781], [-9.323, -0.008, 4.684], [-6.207, 0.006, 4.688], [-7.762, 2.692, 4.687], [-3.104, -0.001, 4.699], [-4.648, 2.693, 4.71], [-0.014, -0.003, 4.7], [-1.554, 2.689, 4.697], [-0.006, 1.792, 5.263], [-7.762, -0.889, 5.243], [-9.321, 1.788, 5.231], [-4.657, -0.885, 5.264], [-6.21, 1.798, 5.253], [-1.563, 4.472, 5.277], [-3.093, 1.786, 5.271], [-9.318, 1.783, 7.123], [-7.756, -0.877, 7.152], [-6.208, 1.815, 7.175], [-0.006, 1.785, 7.193], [-4.664, -0.87, 7.194], [-3.081, 1.775, 7.209], [-1.573, 4.454, 7.223], [-7.793, 2.708, 7.677], [-4.636, 2.704, 7.691], [-10.859, 2.662, 7.702], [-9.311, 0.006, 7.711], [-6.225, 0.028, 7.734], [-3.113, -0.01, 7.79], [-1.543, 2.666, 7.793], [-7.816, 2.727, 9.571], [-4.607, 2.721, 9.587], [-10.836, 2.621, 9.587], [-9.312, -0.005, 9.618], [-6.24, 0.1, 9.704], [-3.13, -0.024, 9.785], [-1.529, 2.625, 9.854], [-6.219, 1.956, 10.071], [-10.773, -1.006, 10.195], [-4.744, -0.91, 10.269], [-7.785, -0.895, 10.262], [-9.293, 1.762, 10.276], [-1.507, 4.487, 10.284], [-3.169, 1.785, 10.318], [-5.959, 3.409, 12.369], [-0.596, 5.121, 12.573], [-6.653, 0.717, 12.762], [-1.263, 2.391, 12.838], [-9.542, 1.017, 12.896], [-4.072, 2.144, 13.284], [-3.406, -0.509, 13.272], [-8.882, -1.706, 13.285], [-5.256, 0.936, 15.265], [-10.738, -0.406, 15.362], [-6.015, 3.629, 15.394], [-0.571, 4.984, 15.455], [-2.74, 2.351, 16.045], [-8.191, 1.015, 15.948], [-8.896, -1.666, 16.237], [-3.459, -0.336, 16.246], [-10.0, 2.504, 18.017], [-4.577, 3.843, 18.04], [-5.299, 1.162, 18.224], [-10.733, -0.178, 18.238], [-2.027, -0.124, 18.821], [-7.445, -1.44, 18.802], [-8.168, 1.258, 18.981], [-2.744, 2.573, 19.043], [-9.271, 0.066, 20.781], [-3.86, 1.362, 20.841], [-4.599, 4.057, 21.036], [-10.024, 2.756, 20.929]]}, "structure_relaxed_in_r2scan": {"lattice_angstrom": [[0.0, 5.38, 0.0], [-10.871, -2.69, 0.0], [3.438, 0.396, 36.39]], "species": ["Er", "Er", "Si", "Si", "Si", "Si", "Er", "Er", "Er", "Si", "Er", "N", "N", "N", "N", "N", "N", "N", "Al", "Al", "Al", "Al", "Al", "Al", "Al", "N", "N", "N", "N", "N", "N", "N", "Al", "Al", "Al", "Al", "Al", "Al", "Al", "N", "N", "N", "N", "N", "N", "N", "Al", "Al", "Al", "Al", "Al", "Al", "Al", "N", "N", "N", "N", "N", "N", "N", "Al", "Al", "Al", "Al", "Al", "Al", "Al", "N", "N", "N", "N", "N", "N", "N", "Al", "Al", "Al", "Al", "Al", "Al", "Al", "N", "N", "N", "N", "N", "N", "N", "Al", "Al", "Al", "Al", "Al", "Al", "Al", "N", "N", "N", "N", "N", "N", "N", "Al", "Al", "Al", "Al", "Al", "Al", "Al", "N", "N", "N", "N", "N", "N", "N", "Al", "Al", "Al", "Al", "Al", "Al", "Al", "N", "N", "N", "N", "N", "N", "N", "Al", "Al", "Al", "Al", "Al", "Al", "Al", "Si", "Si", "Er", "Er", "Si", "Si", "Er", "Er", "Si", "Si", "Er", "Er", "Er", "Er", "Si", "Si", "Si", "Si", "Er", "Er", "Er", "Er", "Si", "Si", "Si", "Si", "Er", "Er"], "cartesian_positions_angstrom": [[-10.161, 1.08, -14.984], [-4.689, 2.354, -14.924], [-5.445, -0.32, -14.781], [0.038, 1.094, -14.739], [-1.074, -0.209, -13.152], [-6.517, 3.766, -13.061], [-1.739, 2.522, -12.632], [-3.9, -0.117, -12.343], [-7.228, 1.0, -12.325], [-4.742, 2.567, -12.012], [-9.485, -1.814, -11.982], [-9.28, -0.093, -10.372], [-7.812, 2.604, -10.361], [-1.555, 2.697, -10.32], [-6.216, 0.05, -10.237], [-4.696, 2.734, -10.185], [-3.149, 0.024, -10.214], [-10.78, -2.66, -10.189], [-1.524, 4.52, -9.771], [-7.722, -0.949, -9.696], [-3.081, 1.812, -9.654], [-9.323, 1.689, -9.661], [-0.026, 1.811, -9.639], [-6.251, 1.797, -9.611], [-4.696, -0.835, -9.58], [-1.553, 4.489, -7.803], [-7.765, -0.925, -7.778], [-3.11, 1.813, -7.754], [-9.301, 1.754, -7.756], [-6.218, 1.802, -7.729], [-10.872, -0.88, -7.749], [-4.67, -0.892, -7.712], [0.001, 5.37, -7.219], [-3.089, 0.007, -7.189], [-1.554, 2.716, -7.178], [-7.777, 2.678, -7.156], [-9.311, -0.021, -7.161], [-6.229, -0.003, -7.16], [-4.658, 2.692, -7.146], [-9.314, -0.008, -5.264], [-6.22, -0.0, -5.263], [-7.77, 2.688, -5.26], [-3.102, 0.002, -5.276], [-4.66, 2.688, -5.254], [0.002, -0.002, -5.292], [-1.554, 2.695, -5.272], [-0.003, 1.788, -4.691], [-7.766, -0.9, -4.673], [-9.325, 1.789, -4.686], [-4.656, -0.893, -4.685], [-6.215, 1.792, -4.677], [-1.549, 4.487, -4.688], [-3.101, 1.793, -4.683], [0.0, 1.793, -2.781], [-7.765, -0.897, -2.781], [-9.318, 1.793, -2.781], [-4.659, -0.897, -2.781], [-6.212, 1.793, -2.781], [-1.553, 4.483, -2.781], [-3.106, 1.793, -2.781], [-9.318, 0.0, -2.193], [-6.212, 0.0, -2.193], [-7.765, 2.69, -2.193], [-3.106, 0.0, -2.193], [-4.659, 2.69, -2.193], [0.0, 0.0, -2.193], [-1.553, 2.69, -2.193], [-9.318, 0.0, -0.294], [-6.212, 0.0, -0.294], [-7.765, 2.69, -0.294], [-3.106, 0.0, -0.294], [-4.659, 2.69, -0.294], [0.0, 0.0, -0.294], [-1.553, 2.69, -0.294], [0.0, 1.793, 0.294], [-7.765, -0.897, 0.294], [-9.318, 1.793, 0.294], [-4.659, -0.897, 0.294], [-6.212, 1.793, 0.294], [-1.553, 4.483, 0.294], [-3.106, 1.793, 0.294], [0.0, 1.793, 2.193], [-7.765, -0.897, 2.193], [-9.318, 1.793, 2.193], [-4.659, -0.897, 2.193], [-6.212, 1.793, 2.193], [-1.553, 4.483, 2.193], [-3.106, 1.793, 2.193], [-9.318, 0.0, 2.781], [-6.212, 0.0, 2.781], [-7.765, 2.69, 2.781], [-3.106, 0.0, 2.781], [-4.659, 2.69, 2.781], [0.0, 0.0, 2.781], [-1.553, 2.69, 2.781], [-9.322, -0.006, 4.675], [-6.207, 0.006, 4.677], [-7.761, 2.693, 4.678], [-3.104, -0.002, 4.69], [-4.649, 2.693, 4.698], [-0.013, -0.003, 4.689], [-1.553, 2.689, 4.684], [-0.006, 1.793, 5.273], [-7.76, -0.888, 5.256], [-9.32, 1.791, 5.244], [-4.659, -0.886, 5.278], [-6.208, 1.796, 5.265], [-1.562, 4.47, 5.29], [-3.092, 1.787, 5.284], [-9.317, 1.789, 7.124], [-7.755, -0.876, 7.15], [-6.207, 1.807, 7.169], [-0.005, 1.788, 7.179], [-4.668, -0.875, 7.188], [-3.08, 1.778, 7.198], [-1.573, 4.451, 7.214], [-7.785, 2.708, 7.706], [-4.635, 2.699, 7.722], [-10.863, 2.668, 7.728], [-9.313, 0.007, 7.736], [-6.224, 0.025, 7.778], [-3.115, -0.008, 7.812], [-1.539, 2.661, 7.835], [-7.799, 2.73, 9.581], [-4.609, 2.714, 9.596], [-10.85, 2.636, 9.591], [-9.31, 0.01, 9.616], [-6.232, 0.09, 9.728], [-3.133, -0.02, 9.751], [-1.521, 2.623, 9.835], [-6.211, 1.954, 10.128], [-10.752, -0.998, 10.273], [-4.721, -0.916, 10.314], [-7.796, -0.892, 10.315], [-9.301, 1.78, 10.283], [-1.525, 4.489, 10.3], [-3.161, 1.781, 10.362], [-6.025, 3.377, 12.419], [-0.685, 5.087, 12.598], [-6.672, 0.672, 12.767], [-1.29, 2.363, 12.826], [-9.558, 1.01, 12.896], [-4.097, 2.144, 13.238], [-3.43, -0.508, 13.283], [-8.933, -1.699, 13.213], [-5.3, 0.956, 15.222], [-10.771, -0.368, 15.295], [-6.029, 3.652, 15.346], [-0.572, 5.02, 15.396], [-2.768, 2.357, 15.973], [-8.216, 1.027, 15.884], [-8.878, -1.652, 16.142], [-3.447, -0.336, 16.192], [-10.025, 2.51, 17.942], [-4.588, 3.838, 17.971], [-5.294, 1.155, 18.157], [-10.725, -0.18, 18.151], [-2.031, -0.133, 18.727], [-7.454, -1.441, 18.711], [-8.16, 1.252, 18.885], [-2.711, 2.556, 18.931], [-9.287, 0.053, 20.687], [-3.868, 1.356, 20.757], [-4.574, 4.042, 20.913], [-10.0, 2.744, 20.804]]}}, {"contact_face": "(001)", "contact_strains_percent": [0.4, -5.2], "area_angstrom2": 41.8, "formula": "Al45Er14N45Si13", "electron_barrier_eV": 2.1, "hole_barrier_eV": 3.51, "interface_energy_J_per_m2": 1.94, "rough_electron_barrier_at_the_opposite_face_eV": 2.46, "k_mesh": [6, 4, 1], "largest_force_eV_per_angstrom": 0.059, "relaxation_settled": true, "thickest_mixed_layer_angstrom": 0.0, "contact_atoms": 27, "contact_atoms_over_3.6_angstrom_from_the_semiconductors": 20, "structure_from_the_learned_potential": {"lattice_angstrom": [[0.0, 5.38, 0.0], [-7.765, -2.69, 0.0], [-1.508, -1.037, 37.123]], "species": ["Er", "Er", "Si", "Si", "Er", "Er", "N", "N", "N", "N", "N", "Al", "Al", "Al", "Al", "Al", "N", "N", "N", "N", "N", "Al", "Al", "Al", "Al", "Al", "N", "N", "N", "N", "N", "Al", "Al", "Al", "Al", "Al", "N", "N", "N", "N", "N", "Al", "Al", "Al", "Al", "Al", "N", "N", "N", "N", "N", "Al", "Al", "Al", "Al", "Al", "N", "N", "N", "N", "N", "Al", "Al", "Al", "Al", "Al", "N", "N", "N", "N", "N", "Al", "Al", "Al", "Al", "Al", "N", "N", "N", "N", "N", "Al", "Al", "Al", "Al", "Al", "N", "N", "N", "N", "N", "Al", "Al", "Al", "Al", "Al", "Si", "Si", "Er", "Si", "Er", "Si", "Si", "Er", "Er", "Si", "Si", "Er", "Er", "Er", "Er", "Si", "Si", "Si", "Si", "Er", "Er"], "cartesian_positions_angstrom": [[-5.882, 2.956, -14.311], [-2.088, 4.175, -14.25], [-3.16, 1.515, -14.188], [-7.087, 0.279, -14.046], [-1.053, 1.337, -12.032], [-4.793, 0.774, -11.903], [-3.131, 0.022, -10.422], [-4.683, 2.587, -10.336], [-0.049, 0.095, -10.31], [-1.509, 2.652, -10.286], [-6.167, 0.016, -10.252], [-1.568, 4.476, -9.76], [-4.65, -1.006, -9.673], [-6.295, 1.838, -9.651], [-3.095, 1.8, -9.649], [-7.683, -0.851, -9.549], [-1.56, 4.482, -7.832], [-4.645, -0.919, -7.793], [-3.105, 1.786, -7.78], [-6.23, 1.804, -7.768], [-7.753, -0.886, -7.711], [-3.098, -0.011, -7.182], [-1.559, 2.704, -7.168], [-4.664, 2.678, -7.162], [-0.021, -0.006, -7.159], [-6.188, 0.008, -7.157], [-6.202, 0.0, -5.274], [-3.104, -0.003, -5.29], [-4.659, 2.687, -5.279], [-0.007, -0.005, -5.274], [-1.558, 2.694, -5.281], [0.0, 1.794, -4.681], [-4.654, -0.899, -4.673], [-6.214, 1.793, -4.672], [-1.556, 4.482, -4.669], [-3.106, 1.79, -4.677], [0.0, 1.793, -2.781], [-4.659, -0.897, -2.781], [-6.212, 1.793, -2.781], [-1.553, 4.483, -2.781], [-3.106, 1.793, -2.781], [-6.212, 0.0, -2.193], [-3.106, 0.0, -2.193], [-4.659, 2.69, -2.193], [0.0, 0.0, -2.193], [-1.553, 2.69, -2.193], [-6.212, 0.0, -0.294], [-3.106, 0.0, -0.294], [-4.659, 2.69, -0.294], [0.0, 0.0, -0.294], [-1.553, 2.69, -0.294], [0.0, 1.793, 0.294], [-4.659, -0.897, 0.294], [-6.212, 1.793, 0.294], [-1.553, 4.483, 0.294], [-3.106, 1.793, 0.294], [0.0, 1.793, 2.193], [-4.659, -0.897, 2.193], [-6.212, 1.793, 2.193], [-1.553, 4.483, 2.193], [-3.106, 1.793, 2.193], [-6.212, 0.0, 2.781], [-3.106, 0.0, 2.781], [-4.659, 2.69, 2.781], [0.0, 0.0, 2.781], [-1.553, 2.69, 2.781], [-6.211, -0.003, 4.688], [-3.108, -0.002, 4.689], [-4.666, 2.692, 4.708], [0.0, 0.002, 4.688], [-1.546, 2.69, 4.704], [0.012, 1.787, 5.264], [-4.661, -0.886, 5.263], [-6.225, 1.783, 5.257], [-1.55, 4.492, 5.254], [-3.106, 1.79, 5.247], [-3.107, 1.793, 7.16], [-1.548, 4.503, 7.171], [-6.238, 1.765, 7.177], [-7.741, -0.908, 7.196], [-4.658, -0.876, 7.2], [-4.684, 2.682, 7.667], [-1.544, 2.7, 7.674], [-3.091, 0.011, 7.737], [-7.761, 2.683, 7.769], [-6.212, -0.004, 7.788], [-4.715, 2.672, 9.538], [-1.552, 2.707, 9.553], [-3.069, 0.038, 9.713], [-7.747, 2.678, 9.726], [-6.205, -0.022, 9.844], [-3.126, 1.883, 10.104], [-4.588, -0.962, 10.217], [-0.09, 1.804, 10.252], [-1.527, 4.439, 10.291], [-6.175, 1.819, 10.342], [-3.527, 3.159, 12.254], [-1.151, 3.332, 12.782], [-2.536, 0.509, 13.005], [-5.34, 1.822, 13.075], [-6.29, -0.85, 13.053], [-4.67, 0.434, 15.079], [-0.763, 1.759, 15.067], [-7.453, 1.812, 15.087], [-3.486, 3.166, 15.124], [-1.309, 3.163, 17.057], [-5.224, 1.835, 17.053], [-2.461, 0.459, 17.043], [-6.361, -0.892, 17.046], [-7.407, 1.792, 19.04], [-3.506, 3.145, 19.008], [-0.783, 1.764, 19.023], [-4.66, 0.424, 19.001], [-1.348, 3.189, 21.023], [-5.21, 1.857, 20.943], [-2.458, 0.465, 20.999], [-6.365, -0.871, 20.988]]}, "structure_relaxed_in_r2scan": {"lattice_angstrom": [[0.0, 5.38, 0.0], [-7.765, -2.69, 0.0], [-1.553, -1.011, 36.834]], "species": ["Er", "Er", "Si", "Si", "Er", "Er", "N", "N", "N", "N", "N", "Al", "Al", "Al", "Al", "Al", "N", "N", "N", "N", "N", "Al", "Al", "Al", "Al", "Al", "N", "N", "N", "N", "N", "Al", "Al", "Al", "Al", "Al", "N", "N", "N", "N", "N", "Al", "Al", "Al", "Al", "Al", "N", "N", "N", "N", "N", "Al", "Al", "Al", "Al", "Al", "N", "N", "N", "N", "N", "Al", "Al", "Al", "Al", "Al", "N", "N", "N", "N", "N", "Al", "Al", "Al", "Al", "Al", "N", "N", "N", "N", "N", "Al", "Al", "Al", "Al", "Al", "N", "N", "N", "N", "N", "Al", "Al", "Al", "Al", "Al", "Si", "Si", "Er", "Si", "Er", "Si", "Si", "Er", "Er", "Si", "Si", "Er", "Er", "Er", "Er", "Si", "Si", "Si", "Si", "Er", "Er"], "cartesian_positions_angstrom": [[-5.818, 2.988, -14.203], [-2.006, 4.206, -14.143], [-3.1, 1.568, -14.031], [-7.034, 0.334, -13.886], [-0.959, 1.406, -12.049], [-4.742, 0.8, -11.858], [-3.142, 0.019, -10.367], [-4.68, 2.591, -10.299], [-0.045, 0.103, -10.284], [-1.501, 2.662, -10.256], [-6.165, 0.014, -10.222], [-1.565, 4.486, -9.771], [-4.651, -1.004, -9.669], [-6.298, 1.838, -9.659], [-3.08, 1.804, -9.647], [-7.686, -0.847, -9.546], [-1.562, 4.484, -7.809], [-4.647, -0.918, -7.767], [-3.104, 1.787, -7.755], [-6.232, 1.803, -7.75], [-7.754, -0.885, -7.69], [-3.098, -0.011, -7.186], [-1.559, 2.707, -7.173], [-4.665, 2.678, -7.17], [-0.022, -0.006, -7.167], [-6.189, 0.009, -7.164], [-6.202, 0.002, -5.265], [-3.105, -0.002, -5.278], [-4.661, 2.687, -5.269], [-0.008, -0.004, -5.265], [-1.558, 2.695, -5.27], [-0.0, 1.795, -4.69], [-4.655, -0.899, -4.681], [-6.214, 1.794, -4.681], [-1.557, 4.483, -4.677], [-3.106, 1.791, -4.685], [0.0, 1.793, -2.781], [-4.659, -0.897, -2.781], [-6.212, 1.793, -2.781], [-1.553, 4.483, -2.781], [-3.106, 1.793, -2.781], [-6.212, 0.0, -2.193], [-3.106, 0.0, -2.193], [-4.659, 2.69, -2.193], [0.0, 0.0, -2.193], [-1.553, 2.69, -2.193], [-6.212, 0.0, -0.294], [-3.106, 0.0, -0.294], [-4.659, 2.69, -0.294], [0.0, 0.0, -0.294], [-1.553, 2.69, -0.294], [0.0, 1.793, 0.294], [-4.659, -0.897, 0.294], [-6.212, 1.793, 0.294], [-1.553, 4.483, 0.294], [-3.106, 1.793, 0.294], [0.0, 1.793, 2.193], [-4.659, -0.897, 2.193], [-6.212, 1.793, 2.193], [-1.553, 4.483, 2.193], [-3.106, 1.793, 2.193], [-6.212, 0.0, 2.781], [-3.106, 0.0, 2.781], [-4.659, 2.69, 2.781], [0.0, 0.0, 2.781], [-1.553, 2.69, 2.781], [-6.216, -0.004, 4.678], [-3.11, -0.003, 4.679], [-4.667, 2.69, 4.693], [-0.003, -0.0, 4.68], [-1.547, 2.688, 4.688], [0.007, 1.786, 5.282], [-4.666, -0.888, 5.274], [-6.227, 1.781, 5.271], [-1.554, 4.487, 5.268], [-3.106, 1.79, 5.258], [-3.106, 1.793, 7.15], [-1.556, 4.492, 7.167], [-6.24, 1.767, 7.171], [-7.751, -0.912, 7.194], [-4.67, -0.882, 7.184], [-4.682, 2.68, 7.695], [-1.548, 2.694, 7.726], [-3.103, 0.008, 7.758], [-7.77, 2.675, 7.798], [-6.22, -0.004, 7.822], [-4.704, 2.673, 9.546], [-1.546, 2.699, 9.597], [-3.101, 0.031, 9.679], [-7.771, 2.663, 9.728], [-6.22, -0.009, 9.815], [-3.13, 1.867, 10.168], [-4.61, -0.956, 10.249], [-0.08, 1.777, 10.312], [-1.568, 4.442, 10.328], [-6.176, 1.838, 10.366], [-3.484, 3.22, 12.283], [-1.153, 3.329, 12.966], [-2.53, 0.524, 13.061], [-5.308, 1.822, 13.01], [-6.247, -0.837, 13.096], [-4.6, 0.39, 15.084], [-0.725, 1.735, 15.016], [-7.378, 1.825, 15.049], [-3.452, 3.139, 15.09], [-1.264, 3.188, 16.998], [-5.169, 1.841, 17.002], [-2.411, 0.452, 17.015], [-6.322, -0.878, 16.985], [-7.365, 1.802, 18.951], [-3.464, 3.158, 18.938], [-0.729, 1.748, 18.928], [-4.61, 0.4, 18.92], [-1.327, 3.277, 20.888], [-5.208, 1.945, 20.808], [-2.435, 0.543, 20.902], [-6.347, -0.801, 20.897]]}}], "notes_on_the_results": {"notes": ["the search could add or remove atoms at the chemical potentials given, as if from a reservoir, and the interface energy includes what that gained; had the two crystals been their only source, with pure elements left over, the same cells would give 2.08 J/m², or less if those elements reacted in turn"]}, "run_times": ["structure search with the learned potential PET-MAD, 5 runs (117 to 185 atoms): 403 to 1,134 s each on 16 vCPUs (AMD EPYC, Intel Xeon).", "r²SCAN relaxation in our DFT code, 4 runs (117 to 185 atoms): 140 to 277 s each on 16 vCPUs (AMD EPYC, Intel Xeon).", "r²SCAN single point in our DFT code (185 atoms): 426 s on 16 vCPUs (AMD EPYC).", "r²SCAN single point in our DFT code, 3 runs (117 to 165 atoms): 62 to 172 s each on 16 vCPUs (AMD EPYC, Intel Xeon)."]}